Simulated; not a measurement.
{"formula": "TaP4S5Cl5", "space_group": "P-1", "property": "Bader charges", "method": {"name": "r²SCAN+rVV10, with Bader's analysis of the density", "program": "our DFT code", "known_error": "In our tests on over 100 crystals, our DFT code's and VASP's mean charges of an element differed by 0.01 e in the median, and by about 0.3 e at most, in perchlorates, where our DFT code's match a calculation with all the electrons."}, "notes": ["Sites are numbered by element in the order of the structure's list, and are given only where an element's atoms differ by 0.05 e or more.", "A Bader charge is not an oxidation state: in a salt it's usually smaller, and in an alloy it also counts how the atoms share the space.", "Our own script averages the atoms' charges, and gives any maximum of the density on a bond between two like atoms of a non-metal or metalloid to those atoms.", "The values leave out spin–orbit coupling.", "The remaining notes are on the crystal's structure and ground state.", "In a crystal of molecules, the gap in r²SCAN+rVV10 was typically 35 to 45% narrower than by G₀W₀ in our tests."], "caution": "The crystal's structure or ground state is in some doubt; see the notes after the results.", "structure": {"cell": {"a": 6.439, "b": 10.071, "c": 12.703, "alpha": 97.32, "beta": 103.46, "gamma": 107.7}, "sites": [["Ta", "2i", 0.1161, 0.2389, 0.3505], ["P", "2i", 0.2527, 0.1837, 0.9103], ["P", "2i", 0.3812, 0.6844, -0.0102], ["P", "2i", 0.4257, 0.0806, 0.8088], ["P", "2i", 0.4571, 0.3962, 0.7564], ["S", "2i", 0.1613, 0.3166, 0.8121], ["S", "2i", 0.2936, 0.5294, 0.0864], ["S", "2i", 0.289, 0.8625, 0.054], ["S", "2i", 0.3306, 0.8728, 0.7462], ["S", "2i", 0.4877, 0.1994, 0.6889], ["Cl", "2i", 0.022, 0.2817, 0.5137], ["Cl", "2i", 0.0403, 0.4426, 0.3075], ["Cl", "2i", 0.1124, 0.0133, 0.3717], ["Cl", "2i", 0.1517, 0.1883, 0.1697], ["Cl", "2i", 0.4984, 0.3459, 0.4289]], "relaxed_in": "r²SCAN+rVV10", "starting_structure": "a calculated one from the Materials Project"}, "values": {"mean_charges_e": {"Ta": 2.56, "P": 0.82, "S": -0.62, "Cl": -0.55}, "charges_of_unlike_sites_e": {"P1": 0.54, "P2": 0.61, "P3": 1.2, "P4": 0.92, "S1": -0.61, "S2": -0.59, "S3": -0.56, "S4": -0.8, "S5": -0.53, "Cl1": -0.54, "Cl2": -0.56, "Cl3": -0.55, "Cl4": -0.59, "Cl5": -0.5}, "mean_basin_volumes_Å3": {"Ta": 11.0, "P": 18.1, "S": 27.3, "Cl": 29.7}}, "ground_state": {"method": "r²SCAN+rVV10", "program": "our DFT code", "energy_above_hull_meV_per_atom": 0, "magnetic_order": "none"}, "notes_on_the_results": {"notes": ["The remaining notes are on the crystal's structure and ground state.", "Learned potentials relaxed some other structures of this formula and put them higher, and DFT didn't calculate them, so one may still be lower."]}, "run_times": {"this_property": ["Our DFT code, r²SCAN+rVV10 single point with Bader charges (30 atoms, 60 k-points): 39 s on 16 vCPUs (AMD EPYC)."]}}